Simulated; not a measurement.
{"formula": "Tl3Re2OCl10", "space_group": "I4/mmm", "property": "effective masses", "method": {"name": "r²SCAN+rVV10 without spin–orbit coupling or phonons, as the bare bands' conductivity masses, averaged over each edge's carriers at 300 K", "program": "The DFT code and BoltzTraP2 26.3.1"}, "notes": ["A carrier's mass is the harmonic mean over directions.", "The distance to the next band is the least at one k-point, among the states within 0.1 eV of the edge.", "The masses are averaged over magnetic domains.", "Spin–orbit coupling on its heavy atoms can change the masses markedly.", "The moments are held in their order, which a real crystal may have lost at 300 K. Another order, even of nearly the same energy, can halve or double a heavy mass.", "The remaining notes are on the crystal's structure and ground state.", "Without a U, the gap in r²SCAN+rVV10 of a compound with moments on an open d shell can be several times too narrow.", "The magnetic orders were compared without spin–orbit coupling, which is strong on Re, and can change which is lowest.", "r²SCAN+rVV10 can choose the wrong magnetic order, or give one to a crystal that really has none."], "caution": "Some of these results are doubtful; see the notes after them.", "structure": {"cell": {"a": 6.959, "c": 17.197}, "sites": [["Tl", "2a", 0, 0, 0], ["Tl", "4d", 0, 0.5, 0.25], ["Re", "4e", 0, 0, 0.3933], ["O", "2b", 0, 0, 0.5], ["Cl", "4e", 0, 0, 0.2549], ["Cl", "16m", 0.2387, 0.2387, 0.3867]], "relaxed_in": "r²SCAN+rVV10", "starting_structure": "a calculated one, made by putting other elements into a structure from the Materials Project or the Crystallography Open Database and relaxing it with the learned potential PET-OMat"}, "values": {"electron_mass_mₑ": 5.9, "electron_masses_by_direction_mₑ": {"in the ab plane": 8.4, "along c": 3.7}, "electron_density_of_states_mass_mₑ": 3.6, "effective_density_of_conduction_states_at_300_K_per_cm3": 1.7e+20, "distance_to_the_next_conduction_band_of_its_spin_eV": 0.71, "hole_mass_mₑ": 3.7, "hole_masses_by_direction_mₑ": {"in the ab plane": 10, "along c": 1.6}, "hole_density_of_states_mass_mₑ": 4.5, "effective_density_of_valence_states_at_300_K_per_cm3": 2.4e+20, "distance_to_the_next_valence_band_of_its_spin_eV": 0.15}, "ground_state": {"method": "r²SCAN+rVV10", "program": "dft", "energy_above_hull_meV_per_atom": 39, "magnetic_order": "antiferromagnetic"}, "notes_on_the_results": {"notes": ["The gap of these bands, 0.21 eV, is well under HSE06's, 1.18, so their edges may be other states than the real ones, or have other shapes.", "The magnetic cell is twice as large as the crystal's primitive cell. That folds the bands, so the next band can be the same one, brought from another wavevector.", "The remaining notes are on the crystal's structure and ground state.", "A distortion to a lower symmetry shifts atoms by up to 0.04 Å, which is averaged out in the structure that is given.", "The ground state's band edges weren't searched for again with spin–orbit coupling, so its gap with that may be too wide."], "on_the_method": {"known_error": "We have no test on magnets or on bands as narrow as its electrons' and holes', whose masses depend strongly on the functional, and whose real carriers often hop as small polarons."}}, "run_times": {"this_property": ["r²SCAN+rVV10 single point with band energies, 5 runs (32 atoms, 64 k-points, spin-polarised): from 79 s (bands at 18 k-points) to 13 min (bands at 320 k-points) on 16 vCPUs, summing to 37 min.", "BoltzTraP2, band interpolation and Boltzmann transport (32 atoms, 10 bands, 201 irreducible k-points): 5 s on 4 vCPUs (AMD EPYC).", "Together these used 9.9 vCPU-hours."]}}